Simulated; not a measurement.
{"formula": "Hf2Fe3Ga4", "space_group": "Fmmm", "property": "magnetocrystalline anisotropy and orbital moments", "method": {"name": "r²SCAN with spin–orbit coupling, in the projected form, by second variation, summed by tetrahedra, without the spins' canting", "program": "dft", "known_error": "On 20 ferromagnetic metals in our tests, given their measured structures and orders, it had the measured easy direction for 16 and the anisotropy constant within a factor of two for 10, but another order can reverse its sign. r²SCAN has no unique form for spins that can tilt. On 60 random magnets with small cells, in the DFT code but with smearing, older PAW data and coarser k-meshes, the spin–orbit part in its multicollinear form, which we trust less, differed from the projected form's by a median of 21%, and had the other sign for 6."}, "notes": ["The anisotropy field is 2K/M, the magnetic hardness is √(K/μ₀M²), and the bound on the energy product is for a coercivity as large as that field.", "With so heavy an element, second variation can be a third off a self-consistent result.", "The anisotropy is for 0 K, and includes the dipolar energy. We haven't tested the orbital moments against measurements.", "An element's sites are numbered as they come in the structure.", "The remaining notes are on the crystal's structure and ground state.", "r²SCAN puts the magnetic metals Cr, Fe and Co too low in energy beside many of their compounds, so one that has been made can seem unstable, most of all where that element is among its competing phases.", "r²SCAN can give a metal moments that are too large, or that the real one lacks, and can choose the wrong order."], "values": {"anisotropy_constant_MJ_per_m3": 1.12, "anisotropy_energy_meV_per_magnetic_atom": 0.31, "easy_axis": "c", "hard_axis": "a", "direction_is_clear_of_the_k_point_error": true, "anisotropy_field_T": 6.3, "magnetic_hardness_parameter": 2.67, "bound_on_the_energy_product_kJ_per_m3": 39, "spin_magnetisation_T": 0.45, "orbital_moments_μB": {"spins along c": {"Hf": -0.02, "Fe1": 0.058, "Fe2": 0.058, "Ga": 0.003}, "spins along b": {"Hf": -0.031, "Fe1": 0.073, "Fe2": 0.057, "Ga": -0.005}}}, "structure": {"cell": {"a": 5.027, "b": 8.627, "c": 12.401}, "sites": [["Hf", "8i", 0, 0, 0.3761], ["Fe", "4a", 0, 0, 0], ["Fe", "8e", 0.25, 0.25, 0], ["Ga", "16m", 0, 0.1634, 0.1691]], "relaxed_in": "r²SCAN", "starting_structure": "a calculated one from the Alexandria database"}, "ground_state": {"method": "r²SCAN", "program": "dft", "energy_above_hull_meV_per_atom": 21, "magnetic_order": "ferromagnetic"}, "notes_on_the_results": {"notes": ["Spin–orbit coupling is added to the collinear state by second variation. In r²SCAN the spin moments within atomic spheres are Hf −0.35, Fe1 2.41, Fe2 2.19, Ga −0.04 μB. The magnetic atoms are taken to be those of Fe1 and Fe2.", "The easiest direction is c. Spins along b cost 0.314 meV per magnetic atom more, and along a, the hardest, 0.465. The barrier between the first two is K = 1.12 MJ/m³, to within about 0.06 from the k-points and how they are summed.", "In meV per magnetic atom, the energy along b less that along c is made of +0.333 from spin–orbit coupling in second variation with smearing, +0.036 from removing the smearing and −0.055 from the dipolar fields between the atoms (without a sample's shape). Half the change in each element's spin–orbit energy is Hf +0.260, Fe +0.029, Ga +0.017. That splits what two elements cause together equally between them, and would add up to the first part if second order were exact.", "Orbital moments are means over a site's atoms, projected on orthogonalised (Löwdin) atomic orbitals, in second variation, and positive where parallel to the atom's spin.", "The dipolar part is summed over the spin density of the run without spin–orbit coupling. It leaves out each atom's field on itself, taking an atom to be all the points that lie nearest to it. With touching spheres as the atoms, it would be −0.053 meV per magnetic atom, in place of −0.055.", "In its projected form, r²SCAN sees the spin density only along the direction that is being tested, so a tilt of the spins away from that direction has no exchange field. Symmetry lets the spins cant when they lie along some of these directions. The projected form leaves out the energy of that canting, which can exceed the whole anisotropy, and reverse its sign.", "The finest k-mesh has 8,748 points. The directions' energies are summed on it by tetrahedra, which have no smearing but converge more slowly with the k-mesh. The density, the spin and orbital moments and the elements' shares have a Gaussian smearing of 0.1 eV. The PAW data and the cutoff, of 561 eV, are the defaults of the DFT code."]}, "run_times": {"this_property": ["r²SCAN single point (9 atoms, 324 k-points, spin-polarised): 16 s on 8 vCPUs (Intel Xeon).", "NumPy and SciPy, dipolar sum over the spin density: 3 s on 8 vCPUs (Intel Xeon).", "r²SCAN single point with force-theorem magnetic anisotropy, continued from the converged state, 2 runs (9 atoms, 324 k-points, spin-polarised): 2.8 min (2,592-point k-mesh for the non-self-consistent bands) and 7.6 min (8,748-point k-mesh for the non-self-consistent bands) on 8 vCPUs (Intel Xeon).", "Together these used 86 vCPU-minutes."]}}